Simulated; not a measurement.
{"formula": "Y2Ru4IrB4", "space_group": "Fmmm", "property": "Mössbauer parameters", "of": {"nucleus": "193Ir"}, "method": {"name": "r²SCAN", "program": "dft", "known_error": "These runs use's own PAW data, which differ from the ground state's."}, "notes": ["Spin–orbit coupling is left out, which can move the gradients at and beside Ir. In our tests it moved some heavy elements' by next to nothing, and Bi's in Bi₂Se₃ by over half."], "structure": {"cell": {"a": 5.492, "b": 9.496, "c": 11.534}, "sites": [["Y", "8i", 0, 0, 0.3599], ["Ru", "8e", 0.25, 0.25, 0], ["Ru", "8f", 0.25, 0.25, 0.25], ["Ir", "4a", 0, 0, 0], ["B", "16m", 0, 0.1651, 0.1316]], "relaxed_in": "r²SCAN", "starting_structure": "a calculated one from the Open Quantum Materials Database"}, "values": {"sites": {"Ir": {"isomer_shift_mm_per_s": 0.71, "quadrupole_splitting_mm_per_s": -3.86, "Vzz_1e21_V_per_m2": -22.9, "asymmetry": 0.76, "Vzz_axis": "along b"}}}, "ground_state": {"method": "r²SCAN", "program": "dft", "energy_above_hull_meV_per_atom": 13, "magnetic_order": "none"}, "notes_on_the_results": {"notes": ["The parameters are for atoms at rest. Velocities are for the γ ray of 73 keV. The splitting has the sign of eQVzz, for the ground level's tabulated quadrupole moment Q of +751 mb (Stone, IAEA, INDC(NDS)-0833, 2021).", "By Löwdin's projections in the DFT code, Ir's d orbitals hold 7.86 electrons, and dxy + dx²−y² − (dxz + dyz)/2 − dz² is +0.31, with z along the axis of Vzz. These counts move charge from anions to cations, so they compare only between sites with like neighbours, and to about 0.03 electron. A positive imbalance makes Vzz more positive, but uneven p orbitals, which aren't counted, often outweigh it.", "The isomer shift is against Ir metal, from the density at the nucleus by a straight line that is fitted to the measured shifts of 7 sites. So few sites make the known error itself unsure, and five of them are complex ions, which we calculated in salts of our own choice."]}, "run_times": {"this_property": ["r²SCAN single point with electric field gradients (11 atoms, 1,372 k-points): 82 s on 4 vCPUs (Intel Xeon).", "r²SCAN single point with electric field gradients on a coarser k-mesh as a check (11 atoms, 9×9×9 k-mesh): 52 s on 4 vCPUs (Intel Xeon).", "r²SCAN single point (11 atoms, 9×9×9 k-mesh): 10 s on 16 vCPUs (AMD EPYC).", "Together these used 12 vCPU-minutes."]}}